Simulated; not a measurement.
{"formula": "C2H6ClN5", "space_group": "P2_12_12_1", "property": "relaxed structure and formation energy", "method": {"name": "r²SCAN+rVV10", "program": "dft", "known_error": "On molecular and organic crystals with hydrogen in our tests, none with a Hubbard U, it put 14 formation energies 0.1 eV per atom below their measured enthalpies, and made volumes 5% too small, on average. Its competing phases and elements may have used any of our builds. Put on one zero, their energies agreed within 0.13 meV per atom in nine of ten, but about one magnetic run in fifty ended in another state."}, "notes": ["The hull is built from a list of measured and predicted phases of these elements, in the same method. Most of those were relaxed by a learned potential and then loosely by DFT, which in a few left the potential's cell as it was.", "The formation energy leaves out zero-point energy, which matters with so much hydrogen, and in our tests those of compounds rich in N–H bonds lay 0.06 to 0.19 eV per atom below their measured enthalpies.", "The cohesive energy is relative to free atoms, and not to free molecules.", "An organic compound can lie far above the hull and still keep, since its bonds change only over high barriers.", "The groups are judged by their atoms' distances, and leave out bonds to metals.", "A label such as C1 counts that element's sites, in the structure's order.", "The formation energy is relative to graphite, H₂ molecules, N₂ molecules and Cl₂ molecules.", "In a crystal of molecules, the gap in r²SCAN+rVV10 was typically 35 to 45% narrower than by G₀W₀ in our tests."], "structure": {"cell": {"a": 5.485, "b": 6.773, "c": 15.882}, "sites": [["C", "4a", 0.0391, 0.1955, 0.1393], ["C", "4a", 0.1522, 0.9692, 0.3883], ["H", "4a", 0.1373, 0.458, 0.9822], ["H", "4a", 0.1687, 0.0742, 0.1382], ["H", "4a", 0.1252, 0.516, 0.7917], ["H", "4a", 0.1736, 0.3602, 0.7115], ["H", "4a", 0.1938, 0.1102, 0.4166], ["H", "4a", 0.1679, 0.4893, 0.5563], ["N", "4a", 0.0479, 0.3591, 0.0924], ["N", "4a", 0.1633, 0.7087, 0.3161], ["N", "4a", 0.2121, 0.1216, 0.8326], ["N", "4a", 0.2286, 0.3975, 0.0324], ["N", "4a", 0.2459, 0.5663, 0.2606], ["Cl", "4a", 0.0721, 0.1708, 0.6]], "relaxed_in": "r²SCAN+rVV10", "before_relaxation": {"source": "a measured one from the Crystallography Open Database", "space_group": "P2_12_12_1", "cell": {"a": 5.611, "b": 6.778, "c": 16.35}, "sites": [["C", "4a", 0.0206, 0.2015, 0.1372], ["C", "4a", 0.18, 0.9651, 0.3892], ["H", "4a", 0.117, 0.445, 0.9923], ["H", "4a", 0.1375, 0.1021, 0.1376], ["H", "4a", 0.148, 0.5, 0.7866], ["H", "4a", 0.202, 0.376, 0.7217], ["H", "4a", 0.2229, 0.0866, 0.4127], ["H", "4a", 0.223, 0.49, 0.5523], ["N", "4a", 0.0198, 0.3635, 0.0917], ["N", "4a", 0.1735, 0.7075, 0.3186], ["N", "4a", 0.1953, 0.1269, 0.8343], ["N", "4a", 0.1972, 0.4076, 0.0329], ["N", "4a", 0.2419, 0.5636, 0.2626], ["Cl", "4a", 0.0936, 0.1668, 0.6037]]}}, "values": {"formation_energy_eV_per_atom": -0.056, "energy_above_hull_meV_per_atom": 335, "cohesive_energy_eV_per_atom": 3.97, "band_gap_eV": 4.64, "gap_is_direct": false, "least_direct_gap_eV": 4.67, "density_g_per_cm3": 1.53, "volume_Å3_per_atom": 10.54, "magnetic_order": "none", "covalent_groups_of_non_metals_per_formula_unit": {"C2H6N5": 1}, "dimensions_of_bonding": 0, "is_polar": false, "nearest_neighbours_Å": {"H–N": 1.03, "C–H": 1.08, "C–N": 1.31, "H–Cl": 2.26}, "neighbours": {"C1 and C2": "1 H at 1.08 to 1.09 Å and 2 N at 1.31 to 1.36 Å (N–C–N 106 to 111°)", "H1, H3, H4 and H6": "1 N at 1.03 Å, facing 1 Cl at 2.26 to 2.33 Å (N–H···Cl 158 to 168°)", "H2 and H5": "1 C at 1.08 to 1.09 Å", "N1": "2 C at 1.34 and 1.36 Å and 1 N at 1.40 Å", "N2": "1 C at 1.32 Å and 2 N at 1.36 and 1.38 Å", "N3": "1 C at 1.31 Å and 1 N at 1.36 Å (C–N–N 104°)", "N4 and N5": "2 H at 1.03 Å (105 to 109° apart) and 1 N at 1.38 to 1.40 Å", "Cl": "5 H at 2.26 to 2.33 Å"}, "lowest_mixture_of_other_formulas": [{"formula": "NH4Cl", "space_group": "P-43m", "share_of_atoms": 0.429, "formation_energy_eV_per_atom": -0.706, "structure_is_from": "the Materials Project"}, {"formula": "C3H6N6", "space_group": "P2_1/c", "share_of_atoms": 0.357, "formation_energy_eV_per_atom": -0.23}, {"formula": "N2", "space_group": "P4_2/mnm", "share_of_atoms": 0.143, "formation_energy_eV_per_atom": -0.047, "structure_is_from": "the Materials Project"}, {"formula": "C", "share_of_atoms": 0.071}], "energy_above_that_mixture_meV_per_atom": 335}, "measured": ["Measured at 233 K: a = 5.611 Å, b = 6.778 Å and c = 16.350 Å (Laus et al., Crystal Growth & Design, 2006; COD 4504591). The relaxed volume is 5.1% smaller. In the measured cell, the relaxed fractional coordinates put every atom but H within 0.19 Å of its measured place, and every H within 0.32 Å. A measured place of H is often rough, above all where it was found with X-rays, which hardly see H and put it too near the atom that it is bonded to.", "Measured: volume 10.23 Å³/atom (293 K, diffraction).", "Measured: volume 11.10 Å³/atom (233 K, diffraction)."], "notes_on_the_results": {"notes": ["DFT reaches this structure both by itself and after a learned potential has taken the relaxation's first steps. No distortion of lower symmetry was looked for, except any that an order of spins or orbitals brings, so the crystal may be unstable against one.", "Its volume ends 5% smaller than in the measured structure from which it began. The calculation leaves out thermal and zero-point expansion.", "The strongest bonds, judged by their lengths, form separate C₂H₆N₅ groups and single Cl atoms, and the shortest contact between those is H–Cl at 2.26 Å. Between atoms other than H it is N–N at 3.17 Å.", "Another structure of this formula, a measured one (COD 4504590) in space group P2_12_12_1 too, made of separate Cl and C₂H₆N₅ groups whose atoms are bonded differently, lies 35 meV per atom above the crystal.", "No moments survive from a start with parallel spins.", "The band gap is indirect, from a point near k = (0.18, 0, 0) to the zone-boundary point k = (0.5, 0, 0). The least direct gap lies at a point near k = (0.43, 0, 0). Here k is in the reciprocal axes of the conventional cell."]}, "run_times": {"relaxation_and_ground_state": ["The learned potential PET-MAD, first guess at the structure, which DFT may not use (56 atoms): 25 s on 4 vCPUs (Intel Xeon).", "r²SCAN+rVV10 single point, 2 runs (56 atoms, 18 k-points, spin-polarised): 22 to 24 s each on 16 vCPUs (Intel Xeon).", "r²SCAN+rVV10 relaxation, 4 runs (56 atoms): from 11 s (12 k-points, 8 steps) to 39 s (18 k-points, 14 steps) on 16 vCPUs, summing to 88 s.", "r²SCAN+rVV10 single point with band energies, 3 runs (56 atoms, 18 k-points): from 15 s (bands at 17 k-points) to 32 s (bands at 49 k-points) on 16 vCPUs (Intel Xeon), summing to 72 s.", "Together these used 57 vCPU-minutes."]}}